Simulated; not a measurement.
{"material": "amorphous SrTiO₃", "defect": "interstitial Ag", "method": "These results are calculated by density functional theory, in the hybrid HSE06 unless a key names another functional. The film is modelled by 6 periodic cells, with no surface, which were chosen from 8 for a low energy and a wide gap. First the learned potential PET-MAD-S 1.6 quenched them from the melt at about 60 K/ps, with springs to keep hot anions from pairing. r²SCAN then aged each by keeping whichever of over 100 local disturbances lowered it, and r²SCAN+rVV10 relaxed it to zero stress. Plain r²SCAN then relaxed its atoms once more. Each site is a random hollow of a cell. The film only relaxes about the defect, and isn't melted or annealed with it, so an impurity that was there during growth may be bonded otherwise. The search can move the defect by a bond or more, and to another place at each charge. Our plane-wave PAW DFT code relaxed each charge at fixed volume and spin, first in r²SCAN (500 eV) from distorted starts and from the neighbouring charges' structures, and then in HSE06 (450 eV) from the best of those, at Γ. Spin–orbit coupling and zero-point motion are left out. Charged cells have Kumagai and Oba's correction, and vertical levels that of Gake et al., both in our own code, with the film's dielectric constants from perturbation theory in r²SCAN, at Γ in one to three of its cells.", "known_error": "In our tests, mostly on vacancies, H and main-group guests in oxides and nitrides, a site's thermodynamic level in HSE06 moved by 0.05 eV in VASP at the same structures (root mean square), by 0.2 in a cell four times as large, and by 0.2 with 60% more starts, which moved a mean of six sites by 0.1. Most hardly moved, and a few by 1 eV or more. Those starts moved HSE06's vertical levels by 0.4 eV, and formation energies in both HSE06 and r²SCAN by 0.2, apart from two sites in Si₃N₄. Where we compared them, HSE06's gaps of such cells lay from about 1.5 eV under measured ones (SiO₂ and AlN) to about 1 over (Nb₂O₅), so whether a level near an edge is in a real film's gap isn't settled.", "check_against_measurements": "In HSE06, eleven vertical levels in amorphous oxides were 0.9 eV from measured absorption, photoemission and detrapping energies (root mean square), which misses our bar of 0.6, though an absorption also has the attraction that these leave out. The error in a change was 1.2 eV, against 2.1 for predicting none. HSE06's thermodynamic levels in two silicate glasses failed against redox potentials in melts: under 80% of pairs were in order, and changes were worse than predicting none. A melt compensates each charge and these cells don't, and the errors follow the defect's charge, by about 1 eV for each unit.", "definitions": "A level is the Fermi level at which two relaxed charges are equal in energy, whatever barrier lies between them. A vertical level keeps the atoms of its first charge, and has no attraction between electron and hole. Each method's edges are its own highest filled and lowest empty levels of the same cell with nothing added. They can be tail states, and they and the film's own traps can lie on the miscoordinated atoms that a fast quench leaves. U is the level at which a charge gains an electron less that at which it loses one. It is given only at sites where every carrier is on or beside the defect, and the spin on the Ag changes in both steps with no bond between anions made or broken, so its mean needn't be the difference of the mean levels. A carrier counts as spread if under about half of it lies in a sphere of 15 atoms' volume. So small a cell can't hold a shallow, hydrogen-like state. A state with no unpaired electron is spin-restricted. Each method has its own state of each charge, which is the lowest that it found, except that one with a spread carrier has to be 0.7 eV lower to count, and one with a carrier trapped elsewhere 0.5 eV. Charges that weren't tried can be lower, as the film itself can trap further carriers. A bond is any contact within 0.45 Å of the covalent radii's sum that no third atom bridges at over 80°. Formation energies have the Fermi level at the method's own valence edge, and exchange atoms with fcc Ag. They leave out what the glass itself gained, where undoing the defect shows a gain. If the Ag held all the change, its formal valence would be the charge. An atom's spin or share is that in its Voronoi cell.", "charges_tried": ["+3", "+2", "+1", "0", "−1"], "site": "5 of 6", "place_angstrom": [8.15, 3.86, 4.91], "the_host_cells_atoms_by_number_of_bonds_in_r2scan": {"O": {"3": 14, "4": 40, "5": 9}, "Sr": {"4": 1, "6": 6, "7": 7, "8": 6, "9": 1}, "Ti": {"4": 6, "5": 13, "6": 2}}, "structure_before_relaxing_made_from_the_r2scan_host": {"lattice_angstrom": [[11.443, -0.013, 0.258], [-0.013, 11.755, 0.072], [0.257, 0.072, 11.609]], "positions_angstrom": {"O1": [4.34, 10.7, 6.06], "O2": [10.45, 4.38, 7.24], "O3": [7.35, 6.31, 5.52], "O4": [7.65, 3.07, 11.07], "O5": [8.43, 11.63, 3.08], "O6": [7.94, 4.73, 8.48], "O7": [0.7, 8.06, 2.17], "O8": [5.87, 0.9, 9.44], "O9": [1.6, 5.86, 6.23], "O10": [5.64, 9.7, 1.68], "O11": [1.73, 10.76, 7.33], "O12": [8.86, 8.79, 3.14], "O13": [4.1, 3.38, 1.82], "O14": [6.1, 6.74, 1.42], "O15": [4.25, 10.27, 8.9], "O16": [2.01, 8.02, 4.52], "O17": [1.62, 9.99, 0.01], "O18": [11.07, 3.3, 2.22], "O19": [4.12, 8.38, 11.64], "O20": [3.61, 1.68, 7.8], "O21": [8.29, 1.1, 8.62], "O22": [6.29, 0.63, 0.4], "O23": [1.92, 2.21, 3.44], "O24": [10.92, 5.05, 10.88], "O25": [8.32, 4.06, 1.99], "O26": [9.1, 7.48, 9.55], "O27": [6.93, 8.7, 7.88], "O28": [6.78, 1.25, 5.83], "O29": [1.42, 7.29, 11.26], "O30": [10.83, 2.08, 9.35], "O31": [1.5, 4.2, 8.92], "O32": [3.28, 1.31, 10.6], "O33": [2.77, 9.96, 2.52], "O34": [6.41, 3.87, 4.33], "O35": [11.38, 11.18, 10.35], "O36": [10.83, 11.77, 7.63], "O37": [3.12, 6.99, 1.96], "O38": [9.72, 2.62, 4.62], "O39": [10.05, 9.52, 0.48], "O40": [3.29, 8.16, 7.22], "O41": [9.75, 6.94, 1.4], "O42": [9.05, 0.6, 10.99], "O43": [6.82, 9.38, 10.59], "O44": [9.16, 10.25, 9.05], "O45": [3.76, 3.14, 5.32], "O46": [4.75, 3.79, 9.49], "O47": [4.45, 5.95, 5.08], "O48": [1.23, 6.91, 8.7], "O49": [-0.01, 8.61, 6.85], "O50": [5.95, 3.65, 6.85], "O51": [1.03, 10.86, 4.77], "O52": [1.07, 2.55, 6.78], "O53": [9.89, 10.51, 5.44], "O54": [0.07, 0.87, 0.72], "O55": [2.14, 4.75, 11.5], "O56": [11.34, 10.33, 2.57], "O57": [6.95, 10.01, 5.02], "O58": [4.85, 1.55, 3.76], "O59": [4.7, 8.03, 3.62], "O60": [6.16, 5.99, 10.2], "O61": [2.41, 4.99, 3.53], "O62": [5.42, 6.05, 7.55], "O63": [10.15, 5.37, 3.9], "Sr64": [5.04, 10.84, 3.7], "Sr65": [5.62, 8.16, 5.9], "Sr66": [10.92, 0.76, 3.5], "Sr67": [7.92, 6.43, 3.09], "Sr68": [4.25, 5.22, 0.27], "Sr69": [1.53, 0.77, 8.87], "Sr70": [3.31, 4.34, 7.3], "Sr71": [9.17, 6.46, 7.28], "Sr72": [0.46, 4.13, 4.95], "Sr73": [6.42, 2.5, 1.97], "Sr74": [8.48, 2.77, 6.85], "Sr75": [2.6, 0.95, 5.59], "Sr76": [4.97, 7.93, 9.34], "Sr77": [6.53, 11.28, 7.51], "Sr78": [7.78, 10.48, 0.9], "Sr79": [8.44, 5.74, 11.17], "Sr80": [11.22, 8.72, 9.87], "Sr81": [4.69, 10.92, 11.26], "Sr82": [1.95, 2.4, 0.84], "Sr83": [0.48, 5.67, 1.74], "Sr84": [10.16, 2.73, 11.69], "Ti85": [7.4, 1.41, 10.54], "Ti86": [1.54, 7.42, 6.98], "Ti87": [4.41, 1.97, 9.35], "Ti88": [3.33, 3.31, 3.5], "Ti89": [9.64, 3.79, 3.23], "Ti90": [9.81, 0.26, 9.21], "Ti91": [7.98, 8.91, 9.33], "Ti92": [11.54, 3.4, 8.27], "Ti93": [1.34, 9.54, 3.39], "Ti94": [11.37, 10.42, 6.56], "Ti95": [3.36, 10.01, 7.39], "Ti96": [6.2, 4.89, 8.77], "Ti97": [5.63, 2.43, 5.22], "Ti98": [8.51, 10.29, 4.24], "Ti99": [2.12, 8.31, 0.69], "Ti100": [4.94, 8.05, 1.75], "Ti101": [3.2, 6.8, 3.87], "Ti102": [0.03, 10.91, 0.3], "Ti103": [1.11, 5.52, 10.19], "Ti104": [10.31, 8.51, 1.99], "Ti105": [5.98, 5.17, 5.72], "Ag106": [8.15, 3.86, 4.91]}}, "gap_in_hse06_ev": 4.97, "gap_in_r2scan_ev": 3.64, "levels": [{"charges": "+3/+2", "above_valence_edge_in_hse06_ev": 1.16, "below_conduction_edge_in_hse06_ev": 3.8, "above_valence_edge_in_r2scan_ev": 0.6}, {"charges": "+2/+1", "above_valence_edge_in_hse06_ev": 1.27, "below_conduction_edge_in_hse06_ev": 3.69, "above_valence_edge_in_r2scan_ev": 0.72}, {"charges": "+1/0", "above_valence_edge_in_hse06_ev": 3.91, "below_conduction_edge_in_hse06_ev": 1.06, "above_valence_edge_in_r2scan_ev": 3.36, "notes_on_hse06": ["Here a carrier lies mainly on the film's atoms beyond the defect's first neighbours at charge 0, in a trap that the film has anyway or that the defect made."]}, {"charges": "0/−1", "above_valence_edge_in_hse06_ev": 4.28, "below_conduction_edge_in_hse06_ev": 0.68, "above_valence_edge_in_r2scan_ev": 3.68, "notes_on_hse06": ["Here a carrier lies mainly on the film's atoms beyond the defect's first neighbours at charge 0 and −1, in a trap that the film has anyway or that the defect made."]}], "vertical_levels": [{"from_charge": "+3", "to_charge": "+2", "above_valence_edge_in_hse06_ev": 2.57, "below_conduction_edge_in_hse06_ev": 2.39}, {"from_charge": "+2", "to_charge": "+3", "above_valence_edge_in_hse06_ev": -0.26, "below_conduction_edge_in_hse06_ev": 5.23, "notes_on_hse06": ["Here it lies within the valence band."]}, {"from_charge": "+2", "to_charge": "+1", "above_valence_edge_in_hse06_ev": 2.67, "below_conduction_edge_in_hse06_ev": 2.29}, {"from_charge": "+1", "to_charge": "+2", "above_valence_edge_in_hse06_ev": 0.08, "below_conduction_edge_in_hse06_ev": 4.88}], "u_by_charge_in_hse06_ev": {"+2": 0.11}, "states_in_hse06": [{"charge": "+3", "unpaired_electrons": 0, "carriers": "on or beside the defect", "lowest_of_the_charges_tried_at_fermi_levels": "below 1.16 eV", "formation_energy_in_r2scan_ev": -1.88, "correction_included_in_hse06_ev": 1.52, "bonds_of_the_added_Ag": "O at 1.93, O at 1.95, O at 2.00, O at 2.01 Å", "other_minima": [{"uncorrected_energy_over_this_in_hse06_ev": 1.05, "unpaired_electrons": 2}], "unpaired_electrons_tried_in_either_method": [0, 2], "starts": {"HSE06": 2, "r²SCAN": 22}, "largest_force_ev_per_angstrom": 0.032, "relaxed_positions_of_atoms_that_moved_over_0.15_angstrom": {"O2": [9.96, 3.81, 7.39], "O3": [7.37, 6.39, 5.66], "O4": [7.52, 3.22, 10.46], "O5": [8.02, 11.41, 3.17], "O6": [7.97, 5.28, 8.78], "O9": [1.3, 5.84, 6.23], "O10": [5.6, 9.83, 1.81], "O12": [9.0, 8.64, 3.42], "O14": [6.19, 6.91, 1.45], "O15": [3.93, 10.34, 8.93], "O17": [1.47, 9.92, -0.1], "O18": [11.19, 3.31, 2.05], "O20": [3.42, 1.7, 7.95], "O21": [8.55, 1.49, 8.59], "O22": [6.3, 0.82, 0.3], "O24": [10.87, 5.2, 10.84], "O25": [8.4, 3.89, 1.77], "O26": [9.06, 7.78, 9.47], "O27": [6.63, 8.8, 8.02], "O29": [1.57, 7.23, 11.26], "O30": [11.16, 1.84, 9.43], "O31": [1.27, 4.22, 8.69], "O32": [3.46, 1.31, 10.69], "O33": [2.68, 9.73, 2.34], "O34": [6.45, 4.02, 4.38], "O35": [11.15, 10.96, 10.32], "O36": [10.7, 11.65, 7.64], "O38": [9.89, 2.42, 4.28], "O39": [9.92, 9.5, 0.61], "O44": [8.55, 10.73, 8.94], "O49": [-0.1, 8.63, 6.65], "O51": [1.12, 10.74, 4.71], "O52": [0.89, 2.47, 6.5], "O53": [9.98, 10.92, 5.3], "O54": [0.17, 0.78, 0.57], "O55": [2.07, 4.65, 11.32], "O57": [7.15, 9.95, 5.32], "O58": [4.97, 1.75, 3.73], "O60": [5.95, 6.07, 10.32], "O61": [2.56, 4.94, 3.6], "O62": [5.32, 6.09, 7.69], "O63": [10.13, 5.23, 3.79], "Sr64": [5.52, 11.12, 3.87], "Sr66": [11.35, 0.75, 3.39], "Sr68": [4.09, 5.32, 0.36], "Sr69": [1.75, 0.31, 9.27], "Sr72": [0.51, 4.13, 4.76], "Sr74": [9.1, 1.38, 6.18], "Sr76": [4.78, 8.0, 9.4], "Sr77": [6.33, 11.25, 7.5], "Sr79": [8.34, 6.14, 11.23], "Sr80": [11.23, 8.52, 10.14], "Sr83": [0.46, 5.67, 1.58], "Sr84": [10.29, 2.78, 11.59], "Ti89": [9.71, 3.68, 3.02], "Ti90": [9.93, 0.17, 9.29], "Ti91": [7.81, 9.1, 9.32], "Ti92": [11.52, 3.1, 8.17], "Ti93": [1.39, 9.38, 3.39], "Ti96": [6.05, 5.02, 8.91], "Ti97": [5.72, 2.56, 5.29], "Ti102": [-0.04, 10.79, 0.41], "Ag106": [8.53, 3.44, 8.74]}}, {"charge": "+2", "unpaired_electrons": 1, "carriers": "on or beside the defect", "lowest_of_the_charges_tried_at_fermi_levels": "above 1.16 eV and below 1.27 eV", "formation_energy_in_r2scan_ev": -1.28, "correction_included_in_hse06_ev": 0.85, "bonds_of_the_added_Ag": "O at 1.99, O at 2.06, O at 2.23, O at 2.26 Å", "atoms_with_most_spin": [{"atom": "Ag106", "spin": 0.44}, {"atom": "O4", "spin": 0.17, "from_the_added_atom_angstrom": 2.3, "bonds": "Ti at 1.80, Ag at 2.26, Sr at 2.67, Sr at 2.96, Sr at 2.97 Å"}, {"atom": "O6", "spin": 0.15, "from_the_added_atom_angstrom": 2.0, "bonds": "Ti at 1.85, Ag at 1.99, Sr at 2.35, Sr at 2.65 Å"}, {"atom": "O2", "spin": 0.12, "from_the_added_atom_angstrom": 2.2, "bonds": "Ti at 1.83, Ag at 2.23, Sr at 2.59, Sr at 2.87, Sr at 2.96 Å"}], "unpaired_electrons_tried_in_either_method": [1], "starts": {"HSE06": 1, "r²SCAN": 18}, "largest_force_ev_per_angstrom": 0.032, "relaxed_positions_of_atoms_that_moved_over_0.15_angstrom": {"O2": [10.1, 3.91, 7.31], "O4": [7.71, 3.08, 10.78], "O5": [8.05, 11.42, 3.17], "O6": [7.87, 5.16, 8.73], "O9": [1.35, 5.85, 6.24], "O10": [5.59, 9.8, 1.82], "O12": [8.98, 8.66, 3.33], "O15": [3.96, 10.36, 8.92], "O18": [11.17, 3.32, 2.02], "O21": [8.42, 1.19, 8.57], "O25": [8.37, 3.97, 1.86], "O26": [8.98, 7.58, 9.5], "O27": [6.62, 8.81, 8.0], "O30": [11.06, 1.89, 9.4], "O31": [1.32, 4.24, 8.75], "O32": [3.41, 1.33, 10.66], "O33": [2.69, 9.72, 2.35], "O35": [11.27, 11.0, 10.3], "O38": [9.91, 2.43, 4.3], "O44": [8.9, 10.36, 8.96], "O48": [1.08, 6.96, 8.63], "O49": [-0.06, 8.67, 6.69], "O51": [1.12, 10.77, 4.68], "O52": [1.0, 2.48, 6.59], "O53": [9.99, 10.92, 5.3], "O54": [0.16, 0.79, 0.58], "O55": [2.08, 4.71, 11.35], "O57": [7.18, 9.94, 5.3], "O58": [4.97, 1.74, 3.69], "O60": [5.95, 6.11, 10.29], "O62": [5.27, 6.11, 7.64], "O63": [10.16, 5.24, 3.82], "Sr64": [5.56, 11.14, 3.86], "Sr66": [11.33, 0.75, 3.35], "Sr68": [4.11, 5.35, 0.34], "Sr69": [1.72, 0.45, 9.14], "Sr74": [9.11, 1.36, 6.18], "Sr76": [4.74, 8.01, 9.39], "Sr77": [6.38, 11.29, 7.56], "Sr79": [8.36, 5.94, 11.22], "Sr80": [11.11, 8.59, 9.98], "Ti89": [9.72, 3.71, 3.04], "Ti90": [9.91, 0.11, 9.26], "Ti91": [7.8, 8.96, 9.33], "Ti92": [11.53, 3.16, 8.18], "Ti96": [6.03, 5.06, 8.87], "Ti97": [5.71, 2.55, 5.25], "Ag106": [8.44, 3.25, 8.64]}}, {"charge": "+1", "unpaired_electrons": 0, "carriers": "on or beside the defect", "lowest_of_the_charges_tried_at_fermi_levels": "above 1.27 eV and below 3.91 eV", "formation_energy_in_r2scan_ev": -0.56, "correction_included_in_hse06_ev": 0.32, "bonds_of_the_added_Ag": "O at 2.06, O at 2.10 Å", "unpaired_electrons_tried_in_either_method": [0, 2], "starts": {"HSE06": 1, "r²SCAN": 18}, "largest_force_ev_per_angstrom": 0.024, "relaxed_positions_of_atoms_that_moved_over_0.15_angstrom": {"O2": [10.37, 4.23, 7.23], "O5": [8.1, 11.47, 3.17], "O6": [7.86, 5.07, 8.71], "O10": [5.61, 9.79, 1.83], "O11": [1.72, 10.86, 7.21], "O12": [8.97, 8.69, 3.22], "O15": [4.09, 10.36, 8.88], "O18": [11.15, 3.32, 2.04], "O27": [6.73, 8.84, 7.97], "O28": [6.66, 1.17, 5.75], "O33": [2.71, 9.76, 2.36], "O38": [9.94, 2.45, 4.37], "O48": [1.08, 6.95, 8.63], "O49": [-0.02, 8.69, 6.71], "O53": [10.0, 10.85, 5.31], "O57": [7.19, 9.93, 5.25], "O58": [4.92, 1.73, 3.71], "O60": [5.99, 6.11, 10.29], "Sr64": [5.58, 11.15, 3.85], "Sr66": [11.31, 0.76, 3.33], "Sr68": [4.15, 5.35, 0.34], "Sr74": [9.06, 1.24, 6.14], "Sr76": [4.83, 8.03, 9.38], "Sr77": [6.29, 11.34, 7.63], "Ti89": [9.75, 3.73, 3.1], "Ti96": [6.06, 5.05, 8.86], "Ag106": [8.3, 3.08, 8.45]}}, {"charge": "0", "unpaired_electrons": 1, "carriers": "some trapped elsewhere in the film", "lowest_of_the_charges_tried_at_fermi_levels": "above 3.91 eV and below 4.28 eV", "formation_energy_in_r2scan_ev": 2.8, "bonds_of_the_added_Ag": "O at 2.06, O at 2.10 Å", "atoms_with_most_spin": [{"atom": "Ti94", "spin": 0.87, "from_the_added_atom_angstrom": 5.8, "bonds": "O at 1.92, O at 1.96, O at 2.05, O at 2.05, O at 2.06 Å"}], "unpaired_electrons_tried_in_either_method": [1], "starts": {"HSE06": 3, "r²SCAN": 19}, "largest_force_ev_per_angstrom": 0.012, "relaxed_positions_of_atoms_that_moved_over_0.15_angstrom": {"O5": [8.02, 11.51, 3.14], "O6": [7.87, 5.11, 8.68], "O10": [5.61, 9.8, 1.81], "O12": [8.98, 8.74, 3.23], "O14": [6.12, 6.88, 1.5], "O18": [11.16, 3.35, 2.03], "O27": [6.77, 8.8, 7.97], "O28": [6.64, 1.17, 5.77], "O33": [2.72, 9.75, 2.31], "O38": [9.95, 2.48, 4.37], "O51": [1.17, 10.8, 4.62], "O53": [9.94, 10.97, 5.24], "O57": [7.16, 9.95, 5.25], "O58": [4.91, 1.73, 3.71], "O60": [6.01, 6.11, 10.29], "Sr64": [5.53, 11.13, 3.84], "Sr66": [11.3, 0.74, 3.36], "Sr68": [4.18, 5.35, 0.36], "Sr74": [9.06, 1.28, 6.15], "Sr76": [4.84, 8.02, 9.38], "Sr77": [6.31, 11.32, 7.63], "Ti89": [9.76, 3.75, 3.1], "Ti96": [6.08, 5.06, 8.86], "Ag106": [8.35, 3.12, 8.46]}}, {"charge": "−1", "unpaired_electrons": 2, "carriers": "some trapped elsewhere in the film", "lowest_of_the_charges_tried_at_fermi_levels": "above 4.28 eV", "formation_energy_in_r2scan_ev": 6.48, "correction_included_in_hse06_ev": -0.08, "bonds_of_the_added_Ag": "O at 2.06, O at 2.10 Å", "atoms_with_most_spin": [{"atom": "Ti94", "spin": 0.87, "from_the_added_atom_angstrom": 5.8, "bonds": "O at 1.92, O at 1.97, O at 2.05, O at 2.05, O at 2.07 Å"}, {"atom": "Ti101", "spin": 0.87, "from_the_added_atom_angstrom": 7.8, "bonds": "O at 1.91, O at 2.03, O at 2.04, O at 2.06, O at 2.13 Å"}], "unpaired_electrons_tried_in_either_method": [0, 2], "starts": {"HSE06": 2, "r²SCAN": 22}, "largest_force_ev_per_angstrom": 0.025, "relaxed_positions_of_atoms_that_moved_over_0.15_angstrom": {"O5": [7.96, 11.5, 3.16], "O6": [7.87, 5.1, 8.68], "O14": [6.03, 6.85, 1.61], "O16": [1.85, 8.1, 4.62], "O18": [11.15, 3.35, 2.03], "O23": [2.0, 2.1, 3.37], "O27": [6.79, 8.73, 7.98], "O28": [6.67, 1.13, 5.84], "O33": [2.68, 9.74, 2.34], "O38": [9.95, 2.48, 4.37], "O51": [1.12, 10.87, 4.62], "O53": [9.9, 10.93, 5.25], "O54": [0.16, 0.84, 0.59], "O57": [7.14, 9.89, 5.26], "O59": [4.66, 8.14, 3.75], "O60": [6.02, 6.07, 10.34], "O62": [5.31, 6.11, 7.67], "Sr64": [5.44, 10.99, 3.85], "Sr66": [11.3, 0.75, 3.35], "Sr68": [4.2, 5.37, 0.46], "Sr74": [9.07, 1.27, 6.15], "Sr77": [6.34, 11.26, 7.64], "Ti89": [9.75, 3.76, 3.09], "Ti96": [6.07, 5.04, 8.88], "Ti100": [4.85, 8.16, 1.93], "Ti101": [3.11, 6.8, 4.01], "Ag106": [8.35, 3.12, 8.45]}}]}